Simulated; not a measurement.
{"formula": "Bi2Mo3O12", "space_group": "P2_1/c", "property": "relaxed structure and ground state", "method": {"name": "LAK", "program": "VASP 6.6.1", "in_general": "The crystal is relaxed with density functional theory in VASP, a plane-wave PAW code, using LAK, a meta-GGA functional, with spin. DFT starts from a learned potential's guess (PET-MAD or PET-OMat) where that lies near the starting structure, and from the starting structure too where the guess goes far. A few collinear magnetic orders are tried wherever a moment survives, and the relaxation keeps the starting symmetry unless such an order lowers it. All this is at 0 K, for perfectly ordered crystals, without zero-point energy, spin–orbit coupling, a Hubbard U or long-range dispersion forces. VASP gives the energies, forces and stresses, and our own optimiser moves the atoms and the cell, with the stress corrected for the finite cutoff.", "caveats": ["Spin–orbit coupling, which is left out, may narrow this gap. In our tests on 266 insulators with bismuth, pooled over methods from PBE and r²SCAN to hybrids and G₀W₀, it took 0.45 eV off the gap in the median, and up to 1.7."]}, "structure": {"cell": {"a": 7.586, "b": 11.948, "c": 11.898, "beta": 108.78}, "sites": [["Bi", "4e", 0.1021, 0.1383, 0.4292], ["Bi", "4e", 0.2629, 0.6252, 0.7353], ["Mo", "4e", 0.0702, 0.6341, 0.4098], ["Mo", "4e", 0.2416, 0.1085, 0.767], ["Mo", "4e", 0.4137, 0.6275, 0.0848], ["O", "4e", 0.0726, 0.195, 0.8089], ["O", "4e", 0.0548, 0.0577, 0.2236], ["O", "4e", 0.1027, 0.222, 0.0661], ["O", "4e", 0.1699, 0.5609, 0.5488], ["O", "4e", 0.1275, 0.0473, 0.6236], ["O", "4e", 0.2333, 0.7076, 0.1238], ["O", "4e", 0.2344, 0.7248, 0.3852], ["O", "4e", 0.2936, 0.5432, 0.9623], ["O", "4e", 0.3106, 0.0045, 0.8699], ["O", "4e", 0.4051, 0.1934, 0.4569], ["O", "4e", 0.4792, 0.0388, 0.2971], ["O", "4e", 0.4438, 0.1844, 0.7637]], "relaxed_in": "LAK", "starting_structure": "a calculated one from the Materials Project", "before_relaxation": {"space_group": "P2_1/c", "cell": {"a": 7.695, "b": 11.408, "c": 11.848, "beta": 114.31}, "sites": [["Bi", "4e", 0.093, 0.1293, 0.4224], ["Bi", "4e", 0.2611, 0.6328, 0.7582], ["Mo", "4e", 0.0477, 0.6154, 0.4189], ["Mo", "4e", 0.2594, 0.1318, 0.7952], ["Mo", "4e", 0.4239, 0.6484, 0.1069], ["O", "4e", 0.0471, 0.2075, 0.8012], ["O", "4e", 0.059, 0.0517, 0.2384], ["O", "4e", 0.1244, 0.2119, 0.0769], ["O", "4e", 0.1421, 0.5485, 0.5752], ["O", "4e", 0.1526, 0.0575, 0.6535], ["O", "4e", 0.22, 0.6961, 0.1464], ["O", "4e", 0.2328, 0.7074, 0.4279], ["O", "4e", 0.297, 0.5578, 0.9777], ["O", "4e", 0.3105, 0.0272, 0.9056], ["O", "4e", 0.3785, 0.2068, 0.4307], ["O", "4e", 0.4579, 0.0479, 0.2802], ["O", "4e", 0.4831, 0.1889, 0.7897]]}}, "values": {"volume_Å3_per_atom": 15.02, "density_g_per_cm3": 5.84, "formation_energy_eV_per_atom": -2.0, "band_gap_eV": 3.27, "least_direct_gap_eV": 3.35, "magnetic_order": "none"}, "notes_on_the_results": {"notes": ["Relaxed Bi₂Mo₃O₁₂: space group P2_1/c, 68 atoms in the primitive cell, 15.02 Å³ per atom, 5.84 g/cm³", "Neighbours: Bi1 and Bi2 have 8 O at 2.24 to 2.81 Å. Mo1, Mo2 and Mo3 have 4 O at 1.70 to 1.85 Å [MoO₄ tetrahedron, angles 104 to 123°]. O1, O2, O5, O6 and O8 have 1 Mo at 1.76 to 1.85 Å and 2 Bi at 2.37 to 2.81 Å. O3, O4, O10 and O12 have 1 Mo at 1.77 to 1.81 Å and 1 Bi at 2.24 to 2.33 Å (Mo–O–Bi 130 to 135°). O7 and O11 have 1 Mo at 1.74 to 1.75 Å and 1 Bi at 2.51 to 2.59 Å (Mo–O–Bi 140 to 144°). O9 has 1 Mo at 1.70 Å. The shortest Bi–Mo distance is 3.67 Å, Mo–Mo 3.79 Å and Bi–Bi 4.00 Å.", "DFT ends in this structure both from the starting structure and from a learned potential's guess.", "Formation energy: −2.000 eV per atom, from rhombohedral Bi (space group R-3m), bcc Mo (space group Im-3m) and O₂ molecules.", "Magnetism: no moments survive from a start with parallel spins.", "Band gap (LAK): 3.27 eV, indirect, from a point near k = (0.19, 0, −0.28) to the zone-boundary point k = (0.5, 0, 0). The least direct gap is 3.35 eV, at a point near k = (0.3, 0, −0.3). Spin–orbit coupling, which is left out, may narrow this gap. In our tests on 266 insulators with bismuth, pooled over methods from PBE and r²SCAN to hybrids and G₀W₀, it took 0.45 eV off the gap in the median, and up to 1.7. Here k is in the reciprocal axes of the conventional cell."]}, "run_times": {"this_calculation": ["The learned potential PET-MAD, first guess at the structure, which DFT may not use (68 atoms): 33 s on 4 vCPUs (AMD EPYC).", "VASP, LAK single point, 3 runs (68 atoms): from 19 min to 47 min (both of those: 6 k-points, spin-polarised, light settings) on 16 vCPUs, summing to 1.8 h.", "The learned potential PET-OMat, finite-difference Hessian to precondition DFT's relaxation, 3 runs (68 atoms): 22 to 29 s each on 4 vCPUs (AMD EPYC), summing to 75 s.", "VASP, LAK relaxation, 3 runs (68 atoms): from 33 min (4 k-points, 3 steps) to 3.7 h (4 k-points, 17 steps) on 16 vCPUs, summing to 5.3 h.", "VASP, LAK single point with band energies (68 atoms, 12 k-points, bands at 94 k-points): 3.6 h on 16 vCPUs (Intel Xeon).", "Together these used 171 vCPU-hours."]}}